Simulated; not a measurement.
{"formula": "Li2TlInS4", "space_group": "I-4", "property": "band gap", "method": {"name": "HSE06, without phonons or spin–orbit coupling, but for the values that name the coupling", "program": "dft", "known_error": "In our tests on 150 semiconductors to which it gave 1 to 4 eV, HSE06 missed the measured gap by 0.3 eV on average, and was up to about 1 eV too narrow in ionic ones."}, "notes": ["The change that spin–orbit coupling makes to the gap is from HSE06 made self-consistent with it."], "values": {"band_gap_eV": 2.58, "gap_type": "direct", "valence_top_at": "Γ", "conduction_bottom_at": "Γ", "least_direct_gap_eV": 2.58, "band_gap_with_spin_orbit_eV": 2.56, "least_direct_gap_with_spin_orbit_eV": 2.56}, "structure": {"cell": {"a": 5.722, "c": 11.377}, "sites": [["Li", "2a", 0, 0, 0], ["Li", "2c", 0, 0.5, 0.25], ["Tl", "2b", 0, 0, 0.5], ["In", "2d", 0, 0.5, 0.75], ["S", "8g", 0.2388, 0.244, 0.1276]], "relaxed_in": "r²SCAN", "starting_structure": "a calculated one from the Open Quantum Materials Database"}, "ground_state": {"method": "r²SCAN", "program": "dft", "energy_above_hull_meV_per_atom": 1, "band_gap_eV": 1.98, "band_gap_with_spin_orbit_eV": 1.97, "magnetic_order": "none"}, "run_times": {"this_property": ["HSE06 single point with band energies (8 atoms, 4×4×4 k-mesh, bands at 1 k-point): 12 s on 16 vCPUs (Intel Xeon).", "HSE06 single point (8 atoms, 16 k-points): 6 s on 16 vCPUs (AMD EPYC).", "HSE06+SOC single point (8 atoms, 16 k-points): 18 s on 16 vCPUs (AMD EPYC).", "Together these used 9.6 vCPU-minutes."]}}